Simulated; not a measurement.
{"formula": "TlPuVCl6", "space_group": "P-31c", "property": "magnetic ordering temperature, exchange couplings and magnons", "method": {"name": "r²SCAN+U (U = 1 eV on Pu and 1 eV on V) fit to collinear orders' energies, with a classical Monte Carlo", "program": "The DFT code and UppASD 6.0.2", "known_error": "On oxides and fluorides with a U it was mostly too low, and came within a quarter of the measured ordering temperature for 7 of 9 in our first test but only 1 of 11 in a second, where it gave 0.1 to 2 times the measured one, and it was far too high for a ferromagnetic iodide."}, "notes": ["The couplings are from the energies of collinear orders, with the relaxed crystal held. 12 runs were made, in cells of up to 36 atoms. The k-meshes have 8 to 32 points. The order's distortion, which is averaged out of the structure, is left out of these runs too. It lowers the calculated order, so the model can understate that order's stability and its ordering temperature.", "The Curie–Weiss temperature is much rougher than an ordering temperature, and can have the wrong sign where couplings compete.", "With a U the couplings and magnons may still be too strong. Classical spins order too low, which can hide that in the temperature.", "The remaining notes are on the crystal's structure and ground state.", "In our tests on five chlorides and bromides, the gap in r²SCAN with a U was up to 1.5 eV too narrow.", "r²SCAN+U can choose the wrong magnetic order, or give one to a crystal that really has none."], "caution": "Some of these results are doubtful; see the notes after them.", "structure": {"cell": {"a": 6.823, "c": 13.94}, "sites": [["Tl", "2b", 0, 0, 0], ["Pu", "2c", "1/3", "2/3", 0.25], ["V", "2d", "2/3", "1/3", 0.25], ["Cl", "12i", 0.0253, 0.3777, 0.6446]], "relaxed_in": "r²SCAN+U (U = 1 eV on Pu and 1 eV on V)", "starting_structure": "a calculated one from the Alexandria database"}, "values": {"neel_temperature_K": null}, "ground_state": {"method": "r²SCAN+U", "program": "dft", "energy_above_hull_meV_per_atom": 38, "magnetic_order": "antiferromagnetic"}, "notes_on_the_results": {"notes": ["Because of the f moments of Pu, none of the figures below is given as a value.", "They are fitted to E = −Σ J e·e over pairs of unit vectors, so a positive J favours parallel spins. There are 7 couplings, out to 8.0 Å, which take in those of longer bonds. Of the couplings, 5 are too small to tell from none, and taken as none. The fit misses the energies by 0.04 meV per spin, where those energies span 4.8 meV per spin. The spins are Pu 5.0 and V 3.0 μB, by the orders' net moments. Spin–orbit coupling is left out, and the functional describes the f moments of Pu badly, so what follows may be far from the truth.", "The chief couplings in meV, each with the first atom's number of such neighbours and how their spins lie: Pu–V −1.34 (3 at 3.94 Å, 67% opposed), +1.13 (3 at 7.88 Å, parallel).", "All of one atom's couplings add up to: Pu +4.75, V +4.75 meV. In such a sum each counts as positive where it favours this order. In the model, parallel spins lie 2.7 meV per spin above this order, with the structure held.", "In the model this order is stable against every small turn, so no spiral, canting or other order lies lower.", "In a classical Monte Carlo (UppASD) it orders at 7.6 K, against 18 K in mean field. In one direction its order has next to no stiffness, since its layers or chains are hardly coupled or since couplings cancel, and a lone layer or chain of such spins never quite orders. So the Monte Carlo's figure is only an estimate: the temperature at which the order spreads across the finite sample that was simulated, or across one of its layers. Whether and where the real crystal orders would depend on its anisotropy and on quantum fluctuations, which are left out. The Curie–Weiss temperature is −2.1 K for these classical spins.", "Magnons, by UppASD's linear spin-wave theory without anisotropy: their band is 5.1 meV wide, and long waves travel at 1.4 km/s in the fastest direction. The long waves' speed in the slowest direction couldn't be settled.", "With the same couplings, quantum spins that all had one S would have mean-field and Curie–Weiss temperatures (S + 1)/S times as large as these classical ones. But the model's moments differ in size, and if the real spins do too, no such factor holds.", "The remaining notes are on the crystal's structure and ground state.", "The ground state's moments on plutonium are the spins alone, without the orbital moments that spin–orbit coupling brings. The real moments on plutonium, and their order, may be quite different, or they may vanish.", "An order of the f orbitals shifts atoms by up to 0.02 Å, which is averaged out in the structure that is given.", "The ground state's band edges weren't searched for again with spin–orbit coupling, so its gap with that may be too wide."]}, "run_times": {"this_property": ["r²SCAN+U single point, 7 runs (36 atoms, 8 k-points, spin-polarised): 23 s to 3.0 min each on 16 vCPUs, summing to 11 min.", "r²SCAN+U single point, 5 runs (18 atoms, 32 k-points, spin-polarised): 2.7 to 6.8 min each on 4 vCPUs (Intel Xeon), summing to 22 min.", "UppASD, classical Heisenberg Monte Carlo temperature scan with the model's ground state and spin waves (8 spins and 24 couplings per cell, supercells of some thousands of spins): 51 s on 16 vCPUs (AMD EPYC).", "Together these used 4.6 vCPU-hours."]}}